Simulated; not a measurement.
{"formula": "NaGe3SbTe5", "space_group": "R3m", "property": "Bader charges", "method": {"name": "r²SCAN+rVV10, with Bader's analysis of the density", "program": "our DFT code", "known_error": "In our tests on over 100 crystals, our DFT code's and VASP's mean charges of an element differed by 0.01 e in the median, and by about 0.3 e at most, in perchlorates, where our DFT code's match a calculation with all the electrons."}, "notes": ["Sites are numbered by element in the order of the structure's list, and are given only where an element's atoms differ by 0.05 e or more.", "A Bader charge is not an oxidation state: in a salt it's usually smaller, and in an alloy it also counts how the atoms share the space.", "Our own script averages the atoms' charges, and gives any maximum of the density on a bond between two like atoms of a non-metal or metalloid to those atoms.", "The values leave out spin–orbit coupling.", "The remaining notes are on the crystal's structure and ground state.", "Without spin–orbit coupling, a narrow gap in r²SCAN+rVV10 of a compound of Sb, Te, Hg or Tl can be too wide as well as too narrow.", "With spin–orbit coupling a gap in r²SCAN+rVV10 is usually too narrow, so it needn't be nearer the real one than the gap without."], "structure": {"cell": {"a": 4.247, "c": 54.648}, "sites": [["Na", "3a", 0, 0, 0], ["Ge", "3a", 0, 0, 0.1933], ["Ge", "3a", 0, 0, 0.3989], ["Ge", "3a", 0, 0, 0.796], ["Sb", "3a", 0, 0, 0.596], ["Te", "3a", 0, 0, 0.1024], ["Te", "3a", 0, 0, 0.2965], ["Te", "3a", 0, 0, 0.4994], ["Te", "3a", 0, 0, 0.7054], ["Te", "3a", 0, 0, 0.8962]], "relaxed_in": "r²SCAN+rVV10", "starting_structure": "a calculated one, made by putting other elements into a structure from the Materials Project or the Crystallography Open Database and relaxing it with the learned potential PET-OMat"}, "values": {"mean_charges_e": {"Na": 0.84, "Ge": 0.44, "Sb": 0.66, "Te": -0.56}, "charges_of_unlike_sites_e": {"Ge1": 0.42, "Ge2": 0.47, "Ge3": 0.42, "Te1": -0.43, "Te2": -0.78, "Te3": -0.42, "Te4": -0.74, "Te5": -0.45}, "mean_basin_volumes_Å3": {"Na": 10.2, "Ge": 20.7, "Sb": 24.7, "Te": 37.5}}, "ground_state": {"method": "r²SCAN+rVV10", "program": "our DFT code", "energy_above_hull_meV_per_atom": 30, "magnetic_order": "none"}, "run_times": {"this_property": ["Our DFT code, r²SCAN+rVV10 single point with Bader charges (10 atoms, 169 k-points): 47 s on 4 vCPUs (Intel Xeon)."]}}